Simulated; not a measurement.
{"formula": "Ho5Tl3", "space_group": "P6_3/mcm", "property": "shifts of the vibrations at Γ with pressure", "method": {"name": "harmonic modes at Γ, from force constants by perturbation theory in r²SCAN, in cells with 2% less and more volume, with the shape and atoms relaxed", "program": "Our DFT code, with our own scripts for the modes and their slopes", "known_error": "In our only test on a metal, Sb, the slope was nearly twice the measured one, while in 14 insulators without moments, half of 62 measured slopes, all under 10 cm⁻¹ per GPa, were met within 0.4."}, "notes": ["A Grüneisen parameter is −d ln ν/d ln V, and a slope is that times the frequency over the bulk modulus, both at zero pressure and 0 K.", "A line whose frequency is imaginary or zero is given no shift.", "Under 50 cm⁻¹ neither a Grüneisen parameter nor a slope counts as a value, since a small error in the forces can change them much.", "In our tests, two codes' Grüneisen parameters differed by up to 0.15 for lines above 170 cm⁻¹, and mostly by up to 0.4 for those from 90 to 150, and none under 90 was compared. For a line near 90 cm⁻¹ that pressure softens fast, they were −5.9 and −4.4.", "A negative frequency is an imaginary one.", "The k-points can move a metal's low modes far: in our tests a denser mesh raised one by half in one metal, and made a large imaginary one real in another.", "The vibrations are calculated without spin–orbit coupling, which can shift them with such heavy atoms.", "Our tests of these vibrations against measurement had no crystal with a partly filled 4f shell in the core.", "The remaining notes are on the crystal's structure and ground state.", "Ho is calculated as trivalent, with its 4f electrons held in the core, so their moment and levels are left out. Its PAW file is pslibrary's, regenerated with an added f projector that was set by agreement with VASP.", "The ground state's values with spin–orbit coupling are our DFT code's without it, plus the changes that VASP finds in r²SCAN, since our DFT code can't add it with our PAW files that hold 4f electrons in the core."], "caution": "Some of these results are doubtful; see the notes after them.", "structure": {"cell": {"a": 8.916, "c": 6.593}, "sites": [["Ho", "4d", "1/3", "2/3", 0], ["Ho", "6g", 0.2365, 0, 0.25], ["Tl", "6g", 0.5979, 0, 0.25]], "relaxed_in": "r²SCAN", "starting_structure": "a calculated one from the Materials Project"}, "values": {"highest_mode_slope_cm-1_per_GPa": null, "highest_mode_gruneisen_parameter": null, "least_gruneisen_parameter_of_modes_from_50_cm-1": null, "modes": [{"frequency_cm-1": -27, "symmetry": "E1g", "allowed_in": "Raman", "gruneisen_parameter": null, "slope_cm-1_per_GPa": null, "kinetic_energy_and_motion": "Tl 59%, Ho 41%"}, {"frequency_cm-1": 45, "symmetry": "B2g", "allowed_in": "neither Raman nor infrared", "gruneisen_parameter": null, "slope_cm-1_per_GPa": null, "kinetic_energy_and_motion": "Tl 63%, Ho 37%"}, {"frequency_cm-1": 48, "symmetry": "E2g", "allowed_in": "Raman", "gruneisen_parameter": null, "slope_cm-1_per_GPa": null, "kinetic_energy_and_motion": "Tl 57%, Ho 43%"}, {"frequency_cm-1": 48, "symmetry": "E1g", "allowed_in": "Raman", "gruneisen_parameter": null, "slope_cm-1_per_GPa": null, "kinetic_energy_and_motion": "Ho 89%"}, {"frequency_cm-1": 51, "symmetry": "A2u", "allowed_in": "infrared", "gruneisen_parameter": null, "slope_cm-1_per_GPa": null, "kinetic_energy_and_motion": "Ho 82%, Tl 18%"}, {"frequency_cm-1": 56, "symmetry": "E2u", "allowed_in": "neither Raman nor infrared", "gruneisen_parameter": null, "slope_cm-1_per_GPa": null, "kinetic_energy_and_motion": "Tl 57%, Ho 43%"}, {"frequency_cm-1": 61, "symmetry": "E1u", "allowed_in": "infrared", "gruneisen_parameter": null, "slope_cm-1_per_GPa": null, "kinetic_energy_and_motion": "Ho 64%, Tl 36%"}, {"frequency_cm-1": 63, "symmetry": "E2g", "allowed_in": "Raman", "gruneisen_parameter": null, "slope_cm-1_per_GPa": null, "kinetic_energy_and_motion": "Ho 86%"}, {"frequency_cm-1": 64, "symmetry": "E2u", "allowed_in": "neither Raman nor infrared", "gruneisen_parameter": null, "slope_cm-1_per_GPa": null, "kinetic_energy_and_motion": "Ho 68%, Tl 32%"}, {"frequency_cm-1": 67, "symmetry": "A1g", "allowed_in": "Raman", "gruneisen_parameter": null, "slope_cm-1_per_GPa": null, "kinetic_energy_and_motion": "Tl 71%, Ho 29%"}, {"frequency_cm-1": 72, "symmetry": "B1u", "allowed_in": "neither Raman nor infrared", "gruneisen_parameter": null, "slope_cm-1_per_GPa": null, "kinetic_energy_and_motion": "Tl 76%, Ho 24%"}, {"frequency_cm-1": 72, "symmetry": "A2g", "allowed_in": "neither Raman nor infrared", "gruneisen_parameter": null, "slope_cm-1_per_GPa": null, "kinetic_energy_and_motion": "Tl 55%, Ho 45%"}, {"frequency_cm-1": 75, "symmetry": "E2u", "allowed_in": "neither Raman nor infrared", "gruneisen_parameter": null, "slope_cm-1_per_GPa": null, "kinetic_energy_and_motion": "Ho 90%"}, {"frequency_cm-1": 76, "symmetry": "E2g", "allowed_in": "Raman", "gruneisen_parameter": null, "slope_cm-1_per_GPa": null, "kinetic_energy_and_motion": "Ho 57%, Tl 43%"}, {"frequency_cm-1": 77, "symmetry": "B2g", "allowed_in": "neither Raman nor infrared", "gruneisen_parameter": null, "slope_cm-1_per_GPa": null, "kinetic_energy_and_motion": "Ho 63%, Tl 37%"}, {"frequency_cm-1": 78, "symmetry": "B2u", "allowed_in": "neither Raman nor infrared", "gruneisen_parameter": null, "slope_cm-1_per_GPa": null, "kinetic_energy_and_motion": "Ho 50%, Tl 50%"}, {"frequency_cm-1": 81, "symmetry": "B1g", "allowed_in": "neither Raman nor infrared", "gruneisen_parameter": null, "slope_cm-1_per_GPa": null, "kinetic_energy_and_motion": "Ho 100%"}, {"frequency_cm-1": 84, "symmetry": "E1g", "allowed_in": "Raman", "gruneisen_parameter": null, "slope_cm-1_per_GPa": null, "kinetic_energy_and_motion": "Ho 70%, Tl 30%"}, {"frequency_cm-1": 87, "symmetry": "E1u", "allowed_in": "infrared", "gruneisen_parameter": null, "slope_cm-1_per_GPa": null, "kinetic_energy_and_motion": "Ho 64%, Tl 36%"}, {"frequency_cm-1": 88, "symmetry": "A2u", "allowed_in": "infrared", "gruneisen_parameter": null, "slope_cm-1_per_GPa": null, "kinetic_energy_and_motion": "Ho 61%, Tl 39%"}, {"frequency_cm-1": 101, "symmetry": "A1g", "allowed_in": "Raman", "gruneisen_parameter": null, "slope_cm-1_per_GPa": null, "kinetic_energy_and_motion": "Ho 71%, Tl 29%"}, {"frequency_cm-1": 101, "symmetry": "A2g", "allowed_in": "neither Raman nor infrared", "gruneisen_parameter": null, "slope_cm-1_per_GPa": null, "kinetic_energy_and_motion": "Ho 71%, Tl 29%"}, {"frequency_cm-1": 103, "symmetry": "E2g", "allowed_in": "Raman", "gruneisen_parameter": null, "slope_cm-1_per_GPa": null, "kinetic_energy_and_motion": "Ho 54%, Tl 46%"}, {"frequency_cm-1": 104, "symmetry": "B1u", "allowed_in": "neither Raman nor infrared", "gruneisen_parameter": null, "slope_cm-1_per_GPa": null, "kinetic_energy_and_motion": "Ho 78%, Tl 22%"}, {"frequency_cm-1": 106, "symmetry": "E2g", "allowed_in": "Raman", "gruneisen_parameter": null, "slope_cm-1_per_GPa": null, "kinetic_energy_and_motion": "Ho 60%, Tl 40%"}, {"frequency_cm-1": 106, "symmetry": "E1u", "allowed_in": "infrared", "gruneisen_parameter": null, "slope_cm-1_per_GPa": null, "kinetic_energy_and_motion": "Ho 54%, Tl 46%"}, {"frequency_cm-1": 113, "symmetry": "B2u", "allowed_in": "neither Raman nor infrared", "gruneisen_parameter": null, "slope_cm-1_per_GPa": null, "kinetic_energy_and_motion": "Tl 50%, Ho 50%"}, {"frequency_cm-1": 117, "symmetry": "E1u", "allowed_in": "infrared", "gruneisen_parameter": null, "slope_cm-1_per_GPa": null, "kinetic_energy_and_motion": "Ho 60%, Tl 40%"}, {"frequency_cm-1": 136, "symmetry": "B1u", "allowed_in": "neither Raman nor infrared", "gruneisen_parameter": null, "slope_cm-1_per_GPa": null, "kinetic_energy_and_motion": "Ho 98%"}, {"frequency_cm-1": 137, "symmetry": "A2g", "allowed_in": "neither Raman nor infrared", "gruneisen_parameter": null, "slope_cm-1_per_GPa": null, "kinetic_energy_and_motion": "Ho 83%, Tl 17%"}], "bulk_modulus_GPa": 60, "percent_change_of_axes_for_1_percent_of_volume": {"a": 0.26, "c": 0.48}}, "ground_state": {"method": "r²SCAN", "program": "our DFT code", "energy_above_hull_meV_per_atom": 12, "magnetic_order_without_4f_moments": "none"}, "notes_on_the_results": {"notes": ["If it's really a metal, free electrons largely hide the infrared lines.", "An imaginary frequency means that in r²SCAN the crystal would distort along that vibration. Moving the atoms along the vibration at 27i cm⁻¹ would lower the space group to C2/c or C2/m, or further, depending on how its components are combined.", "No shift counts as a value, since the structure is unstable as calculated.", "Its harmonic spectrum, by frozen waves, has a mode of 26i cm⁻¹ at Γ, so the crystal may distort at 0 K, and all of this is for the undistorted structure.", "The remaining notes are on the crystal's structure and ground state.", "Only estimates put some other structures of this formula higher, so one may still be lower. They rest on stored DFT results in VASP's r²SCAN, shifted by a fit to the scale of our DFT code's r²SCAN. Only the shift depends on structures that a learned potential relaxed.", "Its lanthanide's own metal may have a lower magnetic order or stacking than we have counted, which could raise the energy above the hull slightly.", "In r²SCAN the crystal came out without moments, but a metal with much Ho can have a lower state with weak 5d moments, as the element has. Its formation energy, and any height above the hull, would then be slightly too high."]}, "run_times": {"this_property": ["Our DFT code, r²SCAN relaxation in a fixed cell, 5 runs (16 atoms, 288 k-points): from 22 s to 60 s (both of those: 3 steps) on 16 vCPUs, summing to 3.2 min.", "Our DFT code, r²SCAN DFPT Γ-point phonons with their ground state, 3 runs (16 atoms, 288 k-points): 21 to 31 min each on 16 vCPUs (Intel Xeon), summing to 79 min.", "Together these used 22 vCPU-hours."]}}